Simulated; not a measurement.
{"formula": "TaNb5Sn2", "space_group": "P-4m2", "property": "relaxed structure and formation energy", "method": {"name": "r²SCAN", "program": "dft", "known_error": "On alloys and other crystals with few anions or none in our tests, it missed measured formation enthalpies by 0.05 eV per atom and volumes by 1.5% on average. Its competing phases and elements may have used one too. Put on one zero, their energies agreed within 0.13 meV per atom in nine of ten, but about one magnetic run in fifty ended in another state."}, "notes": ["A learned potential took the relaxation's first steps, and DFT finished it. No distortion of lower symmetry was looked for, except any that an order of spins or orbitals brings, so the crystal may be unstable against one.", "The values with spin–orbit coupling rest on a further run, with no atom moved. All the others leave it out.", "The hull is built from a list of measured and predicted phases of these elements, in the same method. Most of those were relaxed by a learned potential and then loosely by DFT, which in a few left the potential's cell as it was.", "In our tests the cohesive energies of 22 transition metals missed by 0.4 eV per atom on average, and a compound carries its elements' errors in proportion.", "The states at the Fermi level are averaged over about 0.1 eV.", "A label such as Nb1 counts that element's sites, in the structure's order.", "The formation energy is relative to bcc Ta, bcc Nb and grey Sn.", "Our list of phases has no other structure of this formula, so none was compared.", "r²SCAN puts grey tin, the reference for Sn, about 0.1 eV per atom too far below white tin, the metal (against the real difference in Mehl et al., arXiv:2010.07168). So a metal's formation energy can be about 0.1 eV too high for each Sn atom, as our fit to measured intermetallics also finds, with a wide scatter. That changes its energy above the hull only where elemental Sn is a competing phase."], "values": {"formation_energy_eV_per_atom": -0.204, "energy_above_hull_meV_per_atom": 0, "cohesive_energy_eV_per_atom": 6.03, "band_gap_eV": 0.0, "states_at_fermi_level_per_eV_per_atom": 1.18, "unenhanced_sommerfeld_coefficient_mJ_per_K2_per_mol_of_atoms": 2.77, "density_g_per_cm3": 9.84, "volume_Å3_per_atom": 18.63, "magnetic_order": "none", "formation_energy_with_spin_orbit_eV_per_atom": -0.206, "band_gap_with_spin_orbit_eV": 0.0, "states_at_fermi_level_with_spin_orbit_per_eV_per_atom": 1.16, "dimensions_of_bonding": 3, "is_polar": false, "nearest_neighbours_Å": {"Nb–Nb": 2.56, "Ta–Nb": 2.69, "Nb–Sn": 2.95}, "neighbours": {"Ta": "10 Nb (2 at 2.69 and 8 at 3.22 Å) and 4 Sn at 2.96 Å", "Nb1": "2 Ta at 2.69 Å, 4 Sn at 2.95 Å and 8 Nb at 3.22 Å", "Nb2": "8 Nb (2 at 2.56 to 2.71 and 6 at 3.22 to 3.31 Å), 4 Sn (2 at 2.96, 1 at 2.97 and 1 at 2.98 Å) and 2 Ta at 3.22 Å", "Sn": "10 Nb at 2.95 to 2.98 Å and 2 Ta at 2.96 Å [icosahedron]"}, "lowest_mixture_of_other_formulas": [{"formula": "Nb3Sn", "space_group": "Pm-3n", "share_of_atoms": 0.5, "formation_energy_eV_per_atom": -0.226, "structure_is_from": "the Materials Project"}, {"formula": "TaNb2Sn", "space_group": "P4_2/mmc", "share_of_atoms": 0.5, "formation_energy_eV_per_atom": -0.183, "structure_is_from": "OQMD"}], "energy_above_that_mixture_meV_per_atom": 0}, "structure": {"cell": {"a": 5.267, "c": 5.373}, "sites": [["Ta", "1a", 0, 0, 0], ["Nb", "1d", 0, 0, 0.5], ["Nb", "4k", 0.2426, 0.5, 0.2484], ["Sn", "2g", 0, 0.5, 0.7487]], "relaxed_in": "r²SCAN", "before_relaxation": {"source": "a calculated one from the Open Quantum Materials Database", "space_group": "P-4m2", "cell": {"a": 5.301, "c": 5.358}, "sites": [["Ta", "1a", 0, 0, 0], ["Nb", "1d", 0, 0, 0.5], ["Nb", "4k", 0.2462, 0.5, 0.2487], ["Sn", "2g", 0, 0.5, 0.7489]]}}, "notes_on_the_results": {"notes": ["The relaxed crystal is itself among the listed phases, one from OQMD.", "No lower state came from starting with parallel or opposed spins. The first, coarse run had moments, which died in the relaxation."]}, "run_times": {"relaxation_and_ground_state": ["The learned potential PET-MAD, first guess at the structure, which DFT may not use (8 atoms): 13 s on 4 vCPUs (AMD EPYC).", "r²SCAN single point, 14 runs: from 12 s (8 atoms, 54 k-points, spin-polarised) to 55 s (16 atoms, 128 k-points, spin-polarised, light settings) on 4 vCPUs (AMD EPYC), summing to 5.6 min.", "r²SCAN single point, 4 runs (spin-polarised, light settings): from 13 s to 22 s (both of those: 16 atoms, 128 k-points) on 16 vCPUs (AMD EPYC), summing to 70 s.", "r²SCAN relaxation, 2 runs (8 atoms, 250 k-points, spin-polarised, 6 steps): 18 to 22 s each on 16 vCPUs (AMD EPYC).", "r²SCAN single point with band energies (8 atoms, 288 k-points, bands at 157 k-points): 25 s on 4 vCPUs (AMD EPYC).", "r²SCAN single point with density of states (8 atoms, 128 k-points, 1,024-point k-mesh for the density of states): 19 s on 4 vCPUs (AMD EPYC).", "r²SCAN+SOC single point with density of states (8 atoms, 128 k-points, 1,024-point k-mesh for the density of states): 28 s on 16 vCPUs (AMD EPYC).", "Together these used 63 vCPU-minutes."]}}